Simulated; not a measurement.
{"formula": "BiOF", "space_group": "P4/nmm", "property": "electric field gradients and quadrupole couplings", "method": {"name": "r²SCAN", "program": "dft", "known_error": "In our tests on 74 crystals, 83 quadrupole couplings of various elements lay typically 10% from the measured ones, and within 25% four times in five, though small ones can be far off."}, "notes": ["The gradients are for atoms at rest. Vzz is the tensor's principal value of largest size. A coupling is the size of eQVzz/h, for the isotope's tabulated quadrupole moment Q (Stone, IAEA, INDC(NDS)-0833, 2021, and for Bi arXiv:2503.19488). The gradients are calculated with harder PAW data than usual, which can change the gradients at elements other than Bi by about a tenth.", "Spin–orbit coupling is left out, which can move the gradients at and beside Bi. In our tests it moved some heavy elements' by next to nothing, and Bi's in Bi₂Se₃ by over half.", "The remaining notes are on the crystal's structure and ground state.", "With spin–orbit coupling a gap in r²SCAN is usually too narrow, so it needn't be nearer the real one than the gap without."], "structure": {"origin_choice": 2, "cell": {"a": 3.741, "c": 6.217}, "sites": [["Bi", "2c", 0.25, 0.25, 0.2077], ["O", "2a", 0.75, 0.25, 0], ["F", "2c", 0.25, 0.25, 0.6531]], "relaxed_in": "r²SCAN", "starting_structure": "a measured one from the Crystallography Open Database"}, "values": {"sites": {"Bi": {"Vzz_1e21_V_per_m2": -27.5, "asymmetry": 0.0, "Vzz_axis": "along c", "isotope": "209Bi", "quadrupole_coupling_size_MHz": 281, "highest_NQR_line_MHz": 46.8}, "O": {"Vzz_1e21_V_per_m2": 1.66, "asymmetry": 0.0, "isotope": "17O", "quadrupole_coupling_size_MHz": 1.03, "highest_NQR_line_MHz": 0.308}, "F": {"Vzz_1e21_V_per_m2": -3.06, "asymmetry": 0.0}}}, "ground_state": {"method": "r²SCAN", "program": "dft", "energy_above_hull_meV_per_atom": 0, "magnetic_order": "none"}, "notes_on_the_results": {"notes": ["By Löwdin's projections, Bi's p orbital along the axis of Vzz holds 0.58 electrons, and the two across it 0.48 each on average. These counts move charge from anions to cations, so they compare only between sites with like neighbours, and to about 0.03 electron. So small an imbalance says little about the gradient.", "The remaining notes are on the crystal's structure and ground state.", "Without spin–orbit coupling, a wide gap in r²SCAN of an oxide of Bi is typically within about 10% of the measured edge of absorption."]}, "run_times": {"this_property": ["r²SCAN single point with electric field gradients (6 atoms, 392 k-points, 800 eV cutoff): 5 s on 4 vCPUs (AMD EPYC).", "r²SCAN single point (6 atoms, 392 k-points): 6 s on 4 vCPUs (Intel Xeon).", "Together these used 44 vCPU-seconds."]}}